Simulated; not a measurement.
{"formula": "Rb2LiVS4", "space_group": "Fddd", "property": "orbital make-up of the electronic states", "method": {"name": "r²SCAN+rVV10, with Löwdin's projections of the states", "program": "our DFT code", "known_error": "In our tests on 61 crystals, our DFT code and VASP agreed within 0.05 eV on a centre and 1 point on a share nine times in ten, but another choice of orbitals often changes a share by 10 to 60% of itself, and typically moves a centre by 0.1 eV, or by 0.3 for an early metal's d and 0.7 for a metal's p."}, "notes": ["Our DFT code projects the states on free atoms' orbitals, made orthogonal by Löwdin's method, and our own script averages over energy, so counts and shares are approximate.", "A shell's centre is the mean energy of the middle 80% of its filled states, over all its element's atoms, and its marks are the means around their 10% and 90% points. Its count includes its share of the bonds, so a formally empty shell has one too.", "Energies are from the valence-band top, and states are counted down to −17 eV. A shell may have gaps between its marks, so its centre is a mean and needn't be a level. Weight in a distant band can pull a mark far out, and the centre too.", "The shares of the highest filled and the lowest empty state are means over any states that are degenerate with them. Those within 0.3 eV can differ, since a flatter band nearby can outweigh that state.", "The rest of the states lies in shells that aren't named, such as most elements' outer s, or in no orbital, as between the atoms. Most metals' empty p shells aren't projected on, so their neighbours' counts and shares take in part of that weight.", "These states are calculated without spin–orbit coupling, which would split Rb 4p.", "The remaining notes are on the crystal's structure and ground state.", "The gap in r²SCAN+rVV10 is typically 20 to 30% too narrow, by our tests."], "values": {"filled_shells": {"Rb 4p": {"electrons_per_atom": 6.0, "centre_eV": -9.97, "lower_mark_eV": -10.1, "upper_mark_eV": -9.9}, "V 3d": {"electrons_per_atom": 3.7, "centre_eV": -2.22, "lower_mark_eV": null, "upper_mark_eV": -1.8}, "S 3p": {"electrons_per_atom": 4.8, "centre_eV": -1.67, "lower_mark_eV": -2.7, "upper_mark_eV": -0.4}}, "shares_within_0.3_eV_of_the_valence_band_top_percent": {"S 3p": 98, "V 3d": 1, "the rest": 2}, "shares_within_0.3_eV_of_the_conduction_band_bottom_percent": {"V 3d": 69, "S 3p": 23, "the rest": 8}, "shares_of_the_highest_filled_state_percent": {"S 3p": 99, "the rest": 1}, "shares_of_the_lowest_empty_state_percent": {"V 3d": 71, "S 3p": 19, "the rest": 10}}, "structure": {"origin_choice": 2, "cell": {"a": 5.786, "b": 13.011, "c": 23.057}, "sites": [["Rb", "16g", 0.125, 0.125, 0.4463], ["Li", "8a", 0.125, 0.125, 0.125], ["V", "8b", 0.125, 0.125, 0.625], ["S", "32h", 0.0923, 0.28, 0.9283]], "relaxed_in": "r²SCAN+rVV10", "starting_structure": "a measured one from the Crystallography Open Database"}, "ground_state": {"method": "r²SCAN+rVV10", "program": "our DFT code", "energy_above_hull_meV_per_atom": 0, "magnetic_order": "none"}, "notes_on_the_results": {"notes": ["Part of V 3d lies far down, among the s bands, which pull its lower mark down to −5.2 eV, so that isn't given as a value.", "The highest energy at which Rb 4p holds most of the states is −9.78 eV, and the next band begins 6.75 eV above that."]}, "run_times": {"this_property": ["Our DFT code, r²SCAN+rVV10 single point with density of states (16 atoms, 5×5×5 k-mesh, 11×11×11 k-mesh for the density of states): 63 s on 16 vCPUs (AMD EPYC)."]}}